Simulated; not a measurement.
{"title": "On BaF₂(111), one Ba atom takes 2 OCH₃ in exchange for the surface's halide", "sort": "ligand exchange", "process": "A model of a step in thermal atomic layer etching. Materials and reagents are varied systematically, so this pair needn't be a known or workable etch.", "surface": "BaF₂(111). The reacting atom is one of the top Ba atoms, chosen for its low coordination. It starts with 7 F as neighbours, of which no F is terminal.", "notation": "Each energy is that of its equation's right side less the left, so it's negative where energy is released. What isn't in square brackets is a gas.", "series": [{"series": "On fluorides and fluorinated surfaces, a metal atom takes 2 OCH₃ in exchange for the surface's halide", "what_changes": "the surface", "here": "BaF₂(111)"}, {"series": "On the (111) face of a fluorite difluoride, a metal atom takes 2 OCH₃ in exchange for the surface's halide", "what_changes": "the compound", "here": "BaF₂"}, {"series": "On BaF₂(111), one Ba atom takes 2 of an anionic ligand in exchange for the surface's halide", "what_changes": "the ligand", "here": "OCH₃"}, {"series": "On BaF₂(111), one Ba atom takes one OCH₃ after another", "what_changes": "their number", "here": 2}, {"series": "On fluorides and fluorinated surfaces, a metal atom takes as many OCH₃ as its valence", "what_changes": "the surface", "here": "BaF₂(111)"}], "method": {"slab": "The slab was cut from the crystal, at r²SCAN+rVV10's lattice, as a stoichiometric and nonpolar one whose ending the learned potential PET-MAD chose. Both its sides were relaxed in r²SCAN+rVV10 before its lowest atoms were held. For this record DFT relaxed all but the 18 held atoms of the slab's 81 (Ba₂₇F₅₄), in a periodic cell of 13.07 by 13.07 Å at 60° (1.48 nm²) that is 27.5 Å high.", "dft": "Plane-wave PAW DFT in our DFT code, with a cutoff of 570 eV (around which the plane waves fade out), the Γ point alone, Gaussian smearing of 0.02 eV and a dipole correction. Each gas is one molecule in a box, at the same cutoff. Structures were converged on r²SCAN+rVV10's own forces, to 0.03 eV/Å unless a doubt says otherwise, by our optimiser, in which a learned potential only chooses the next point. Each energy is then a single point with a search for lower electronic states, magnetic ones included. The values in HSE06-D3(BJ), rev-vdW-DF2, RPBE and ωB97M-V are such single points on r²SCAN+rVV10's structures, and not those methods' own minima or saddles. RPBE has no dispersion term, so can put a state that dispersion binds, as it does a large adsorbed molecule, far too high.", "search": "Each changed surface was searched with the potential PET-MAD-S 1.6, learned from r²SCAN without spin, with D3(BJ) added, in 144 to 480 relaxations from random starts, short hot dynamics, ligands placed anew and hops of anions. Only forms in which every ligand is whole and bonded to the reacting atom, and no other metal atom has moved by over 1.6 Å, were counted. Those counts include a deeper search, from new starts and with more moves of anions, for the surface with 2 OCH₃ on its Ba atom and 2 F fewer and the surface without its Ba atom and 2 F. The vacancy was also searched without the limit on moves, which gained 0.1 eV at most. Molecules' shapes and spins were searched with the learned potential OrbMol-v2. DFT relaxed the lowest one or few of each, and its own lowest is given. A lower form may exist.", "crystal": "The bulk crystal is BaF₂ in the space group Fm-3m, relaxed in r²SCAN+rVV10, with a 6×6×6 mesh of k-points."}, "known_errors": ["This sort missed our check against the temperatures at which chlorosilanes and TiCl₄ begin to etch fluoride powders, which tests only an order. Over 17 cases, the energy of an atom's whole removal from one flat face in r²SCAN+rVV10 put 28 of 38 like pairs (74%) in the measured order, where the mark was 75% and chance gives 50%. Those cases rest on seven slabs, and no other ligand or sort of surface was tested.", "A search with twice the effort and another seed led DFT to a form of one of the changed surfaces over 0.1 eV lower in 11 of 46 repeated cases (by up to 1.33 eV). Those repeats were made without any deeper search. On halides, slabs with 1.5 to 2.1 times the atoms changed 12 cases' energies by 0.076 eV on average (2.1% of their mean size), and by at most 0.22. VASP, on the same structures and where it found the same total moments, changed 26 cases' energies by 0.035 eV on average (1.3% of their mean size), and by at most 0.18. A finer k-mesh changed 24 cases' energies by 0.007 eV on average (0.2% of their mean size), and by at most 0.08.", "With two or more ligands on the atom, one search alone can miss a far lower form. ", "Molecules and crystals passed our check of the changes between like cases, against measured or tabulated enthalpies, which include the vibrations that these energies lack. r²SCAN+rVV10's mean errors, with their shares of the enthalpies' mean size, were 0.17 eV (5%) for 19 sublimations of halides, 0.10 eV (9%) for 13 gaseous dimers and adducts, 0.31 eV (33%) for 9 gas reactions that each exchange two to four F for Cl (half of it from InF₃ alone) and 0.33 eV (35%) for 4 reactions that form gaseous acetylacetonates. In the first two groups its values mostly lie above the enthalpies. On r²SCAN+rVV10's structures the four shares were 4, 8, 50 and 52% in HSE06-D3(BJ); 11, 10, 39 and 46% in rev-vdW-DF2; 43, 42, 41 and 53% in RPBE; 4, 5, 35 and 24% in ωB97M-V.", "Energies are electronic ones, extrapolated to no smearing, with no zero-point, thermal or entropy terms and no spin–orbit coupling. They hold for this slab and coverage, and the slab's size wasn't varied for this case.", "These are differences between minima. No barrier was calculated, nor any decomposition of the ligands, and each gas is the one written molecule, though some would condense or form larger ones."], "values": [{"quantity": "energy to take up the last ligand from its acid", "definition": "[the surface with 1 OCH₃ on its Ba atom and 1 F fewer] + CH₃OH → [the surface with 2 OCH₃ on its Ba atom and 2 F fewer] + HF", "eV": {"r²SCAN+rVV10": 0.88, "HSE06-D3(BJ)": 0.81, "rev-vdW-DF2": 0.85, "RPBE": 1.09, "ωB97M-V": 0.88}, "agreement": "The 4 methods with dispersion agree on the sign, and span 0.07 eV, or 8% of r²SCAN+rVV10's value. RPBE, without dispersion, has the same sign as r²SCAN+rVV10."}, {"quantity": "energy for the atom to leave with its ligands", "definition": "[the surface with 2 OCH₃ on its Ba atom and 2 F fewer] → [the surface without its Ba atom and 2 F] + Ba(OCH₃)₂", "eV": {"r²SCAN+rVV10": 5.72, "HSE06-D3(BJ)": 5.7, "rev-vdW-DF2": 5.25, "RPBE": 3.73, "ωB97M-V": 5.91}, "agreement": "The 4 methods with dispersion agree on the sign, and span 0.66 eV, or 12% of r²SCAN+rVV10's value. RPBE, without dispersion, has the same sign as r²SCAN+rVV10."}, {"quantity": "energy for the atom to leave as its plain halide", "definition": "[the starting surface] → [the surface without its Ba atom and 2 F] + BaF₂", "eV": {"r²SCAN+rVV10": 5.99, "HSE06-D3(BJ)": 5.87, "rev-vdW-DF2": 5.5, "RPBE": 4.29, "ωB97M-V": 6.19}, "agreement": "The 4 methods with dispersion agree on the sign, and span 0.69 eV, or 12% of r²SCAN+rVV10's value. RPBE, without dispersion, has the same sign as r²SCAN+rVV10."}, {"quantity": "energy of the whole removal from this site", "definition": "[the starting surface] + 2 CH₃OH → [the surface without its Ba atom and 2 F] + Ba(OCH₃)₂ + 2 HF", "eV": {"r²SCAN+rVV10": 7.51, "HSE06-D3(BJ)": 7.31, "rev-vdW-DF2": 6.96, "RPBE": 5.84, "ωB97M-V": 7.7}, "agreement": "The 4 methods with dispersion agree on the sign, and span 0.74 eV, or 10% of r²SCAN+rVV10's value. RPBE, without dispersion, has the same sign as r²SCAN+rVV10."}, {"quantity": "energy of the whole removal from the bulk crystal", "definition": "[one Ba atom's share of the bulk crystal] + 2 CH₃OH → Ba(OCH₃)₂ + 2 HF", "eV": {"r²SCAN+rVV10": 5.56, "HSE06-D3(BJ)": 5.47, "rev-vdW-DF2": 5.15, "RPBE": 4.33, "ωB97M-V": 5.65}, "agreement": "The 4 methods with dispersion agree on the sign, and span 0.50 eV, or 9% of r²SCAN+rVV10's value. RPBE, without dispersion, has the same sign as r²SCAN+rVV10."}, {"quantity": "energy to take up the last ligand from another reagent", "definition": "[the surface with 1 OCH₃ on its Ba atom and 1 F fewer] + Si(CH₃)₃(OCH₃) → [the surface with 2 OCH₃ on its Ba atom and 2 F fewer] + SiF(CH₃)₃", "eV": {"r²SCAN+rVV10": 0.33, "HSE06-D3(BJ)": 0.3, "rev-vdW-DF2": 0.35, "RPBE": 0.47, "ωB97M-V": 0.36}, "agreement": "The 4 methods with dispersion agree on the sign, and span 0.06 eV, or 18% of r²SCAN+rVV10's value. RPBE, without dispersion, has the same sign as r²SCAN+rVV10."}, {"quantity": "energy of the whole removal from this site by that reagent", "definition": "[the starting surface] + 2 Si(CH₃)₃(OCH₃) → [the surface without its Ba atom and 2 F] + Ba(OCH₃)₂ + 2 SiF(CH₃)₃", "eV": {"r²SCAN+rVV10": 6.42, "HSE06-D3(BJ)": 6.3, "rev-vdW-DF2": 5.96, "RPBE": 4.61, "ωB97M-V": 6.66}, "agreement": "The 4 methods with dispersion agree on the sign, and span 0.70 eV, or 11% of r²SCAN+rVV10's value. RPBE, without dispersion, has the same sign as r²SCAN+rVV10."}], "states": {"about": "All of these are r²SCAN+rVV10's, unless a key names another method. An atom's number is its place in the cell, and a bonded neighbour is any atom within about 1.3 times the sum of the covalent radii. A slab's gap and edges are those of the whole thin slab at its k-points, surface states and underside included, so they aren't the material's own. Where a molecule has no bound empty level, its LUMO is a state of its box. The dipole is the whole cell's, and is positive where its positive end is on top. Numbers differ from state to state. Positions are those of the reacting atom, its ligands and their bonded neighbours, or of the atoms around a vacancy, with the vacuum along +z.", "each": [{"state": "the starting surface", "formula": "Ba₂₇F₅₄", "bonded_neighbours_Å": {"Ba26": "F46 2.64, F64 2.64, F66 2.64, F72 2.64, F37 2.67, F51 2.67, F59 2.68"}, "bonds_that_tie_it_to_the_surface_Å": {"Ba26": [2.64, 2.64, 2.64, 2.64, 2.67, 2.67, 2.68]}, "bader_charges_e": {"Ba26": 1.72}, "gap_eV": {"r²SCAN+rVV10": 6.94, "HSE06-D3(BJ)": 7.97}, "band_edges_from_the_vacuum_eV": {"r²SCAN+rVV10": {"highest_filled": -7.68, "lowest_empty": -0.74}, "HSE06-D3(BJ)": {"highest_filled": -8.71, "lowest_empty": -0.74}}, "dipole_e_Å": 0.0, "positions_Å": "Ba26 4.36 7.55 13.90; F37 2.18 8.80 12.99; F46 4.36 7.55 11.26; F51 6.54 8.80 12.99; F59 4.36 5.03 12.99; F64 4.36 10.06 14.69; F66 2.18 6.29 14.70; F72 6.53 6.29 14.69"}, {"state": "the surface with 1 OCH₃ on its Ba atom and 1 F fewer", "formula": "Ba₂₇CH₃OF₅₃", "other_starts_relaxed_by_dft_lie_higher_by_eV": [0.0], "bonded_neighbours_Å": {"Ba26": "F63 2.64, F45 2.64, F71 2.64, F65 2.67, F58 2.68, F50 2.68, O81 2.72, C82 3.40"}, "bonds_that_tie_it_to_the_surface_Å": {"Ba26": [2.64, 2.64, 2.64, 2.67, 2.68, 2.68]}, "ligands'_bonds_to_metal_atoms_Å": ["OCH₃: O81–Ba22 2.71, O81–Ba25 2.72, O81–Ba26 2.72"], "rise_from_its_starting_place_Å": 0.0, "bader_charges_e": {"Ba26": 1.7, "O81": -1.28, "sum over the ligands": -0.82}, "gap_eV": {"r²SCAN+rVV10": 4.92, "HSE06-D3(BJ)": 5.71}, "dipole_e_Å": 0.02}, {"state": "the surface with 2 OCH₃ on its Ba atom and 2 F fewer", "formula": "Ba₂₇C₂H₆O₂F₅₂", "other_starts_relaxed_by_dft_lie_higher_by_eV": [0.0, 0.01, 0.01], "bonded_neighbours_Å": {"Ba26": "F63 2.64, F45 2.64, F65 2.67, F50 2.67, F58 2.67, O80 2.71, O85 2.73, H88 2.86, C86 3.27"}, "bonds_that_tie_it_to_the_surface_Å": {"Ba26": [2.64, 2.64, 2.67, 2.67, 2.67]}, "ligands'_bonds_to_metal_atoms_Å": ["OCH₃: O80–Ba22 2.74, O80–Ba25 2.73, O80–Ba26 2.71", "OCH₃: O85–Ba19 2.73, O85–Ba20 2.72, O85–Ba26 2.73"], "rise_from_its_starting_place_Å": 0.0, "bader_charges_e": {"Ba26": 1.69, "O80": -1.28, "O85": -1.28, "sum over the ligands": -1.64}, "gap_eV": {"r²SCAN+rVV10": 4.9, "HSE06-D3(BJ)": 5.68}, "band_edges_from_the_vacuum_eV": {"r²SCAN+rVV10": {"highest_filled": -5.66, "lowest_empty": -0.76}, "HSE06-D3(BJ)": {"highest_filled": -6.45, "lowest_empty": -0.77}}, "dipole_e_Å": 0.02, "positions_Å": "Ba19 6.54 3.77 13.89; Ba20 8.72 7.55 13.91; Ba22 0.00 7.55 13.90; Ba25 2.19 3.77 13.90; Ba26 4.36 7.56 13.90; F45 4.36 7.55 11.25; F50 6.54 8.79 12.99; F58 4.36 5.05 12.99; F63 4.36 10.07 14.70; F65 2.17 8.79 12.98; O80 2.19 6.29 14.93; C81 1.81 6.06 16.25; H82 0.82 6.52 16.51; H83 1.68 4.99 16.49; H84 2.52 6.46 16.99; O85 6.54 6.29 14.94; C86 6.08 6.05 16.23; H87 6.77 6.41 17.02; H88 5.10 6.53 16.46; H89 5.91 4.97 16.45"}, {"state": "CH₃OH", "formula": "CH₄O", "bonded_neighbours_Å": {"H1": "O2 0.96"}, "bader_charges_e": {"H1": 0.56, "O2": -1.11}}, {"state": "HF", "formula": "HF", "bonded_neighbours_Å": {"H1": "F2 0.92"}, "bader_charges_e": {"H1": 0.72, "F2": -0.72}}, {"state": "the surface without its Ba atom and 2 F", "formula": "Ba₂₆F₅₂", "other_starts_relaxed_by_dft_lie_higher_by_eV": [0.3, 0.53], "bonded_neighbours_Å": {"F36": "Ba22 2.51, Ba24 2.61, Ba5 2.62", "F50": "Ba20 2.52, Ba26 2.61, Ba12 2.62", "F58": "Ba25 2.57, Ba19 2.57, Ba16 2.67", "F45": "Ba16 2.54, Ba5 2.54, Ba12 2.54", "F62": "Ba24 2.49, Ba26 2.49", "Ba22": "F36 2.51, F52 2.56, F28 2.57, F65 2.59, F43 2.64, F67 2.64", "Ba20": "F50 2.52, F52 2.55, F51 2.57, F64 2.59, F69 2.64, F67 2.64", "Ba25": "F56 2.52, F61 2.56, F58 2.57, F63 2.59, F66 2.63, F43 2.64"}, "gap_eV": {"r²SCAN+rVV10": 5.94, "HSE06-D3(BJ)": 6.9}, "dipole_e_Å": 0.22, "positions_Å": "Ba20 8.79 7.68 13.81; Ba22 13.00 7.68 13.81; Ba25 15.29 3.61 13.82; F36 15.06 8.87 12.99; F45 17.43 7.53 10.93; F50 6.73 8.87 12.99; F58 17.43 4.80 13.03; F62 17.43 10.73 15.13"}, {"state": "Ba(OCH₃)₂", "formula": "BaC₂H₆O₂", "bonded_neighbours_Å": {"Ba1": "O7 2.26, O2 2.26"}, "bader_charges_e": {"Ba1": 1.57, "O2": -1.3, "O7": -1.3}, "homo_lumo_gap_eV": {"r²SCAN+rVV10": 3.91, "HSE06-D3(BJ)": 4.32}, "positions_Å": "Ba1 7.91 8.48 9.43; O2 9.69 7.51 8.44; C3 10.83 7.15 7.73; H4 11.44 6.41 8.28; H5 11.48 8.01 7.52; H6 10.58 6.69 6.76; O7 7.49 10.66 9.02; C8 7.44 11.99 8.61; H9 8.22 12.60 9.09; H10 6.47 12.46 8.87; H11 7.56 12.10 7.52"}, {"state": "BaF₂", "formula": "BaF₂", "bonded_neighbours_Å": {"Ba1": "F3 2.21, F2 2.21"}, "bader_charges_e": {"Ba1": 1.63, "F3": -0.81}}, {"state": "Si(CH₃)₃(OCH₃)", "formula": "SiC₄H₁₂O", "bonded_neighbours_Å": {"Si1": "O14 1.65, C6 1.86, C10 1.87, C2 1.87"}, "bader_charges_e": {"Si1": 3.05, "C10": -0.73, "O14": -1.42}}, {"state": "SiF(CH₃)₃", "formula": "SiC₃H₉F", "bonded_neighbours_Å": {"Si1": "F2 1.61, C11 1.86, C3 1.86, C7 1.86"}, "bader_charges_e": {"Si1": 3.06, "F2": -0.88, "C11": -0.75}}]}, "run_times": ["r²SCAN+rVV10 relaxation in our DFT code, with the learned potential PET-MAD choosing the steps, 13 runs (78 to 89 atoms): 27 to 198 s each on 16 vCPUs (AMD EPYC, Intel Xeon).", "r²SCAN+rVV10 single point in our DFT code, with a search for lower electronic states, 13 runs (78 to 89 atoms): 38 to 150 s each on 16 vCPUs (AMD EPYC, Intel Xeon, Intel Xeon 6975P-C, Intel Xeon Platinum 8488C).", "search for low forms with the learned potential PET-MAD and D3(BJ), 7 runs (78 to 89 atoms): 840 to 1,979 s each on 16 vCPUs (AMD EPYC, Intel Xeon).", "search for low forms with the learned potential PET-MAD and D3(BJ) (81 atoms): 1,353 s on 32 vCPUs (AMD EPYC).", "rev-vdW-DF2 single point in our DFT code, with a search for lower electronic states, 5 runs (78 to 89 atoms): 28 to 96 s each on 16 vCPUs (AMD EPYC, Intel Xeon Platinum 8488C).", "RPBE single point in our DFT code, with a search for lower electronic states, 5 runs (78 to 89 atoms): 19 to 94 s each on 16 vCPUs (AMD EPYC, Intel Xeon, Intel Xeon 6975P-C).", "HSE06-D3(BJ) single point in our DFT code, with a search for lower electronic states, 2 runs (78 to 81 atoms): 11 to 14 s each on one H200.", "ωB97M-V single point in our DFT code, with a search for lower electronic states, 3 runs (78 to 81 atoms): 24 to 29 s each on one H200.", "HSE06-D3(BJ) single point in our DFT code, with a search for lower electronic states, 3 runs (78 to 89 atoms): 15 to 22 s each on one H100.", "ωB97M-V single point in our DFT code, with a search for lower electronic states, 2 runs (85 to 89 atoms): 34 to 39 s each on one H100.", "search for a molecule's low forms with the learned potential OrbMol-v2, 6 runs (2 to 18 atoms): 9 to 34 s each on 8 vCPUs (AMD EPYC, Intel Xeon).", "r²SCAN+rVV10 relaxation of a molecule in our DFT code, with the learned potential OrbMol-v2 choosing the steps, 6 runs (2 to 18 atoms): 12 to 47 s each on 16 vCPUs (AMD EPYC).", "r²SCAN+rVV10 single point of a molecule in our DFT code, with a search for lower electronic states, 6 runs (2 to 18 atoms): 32 to 65 s each on 8 vCPUs (AMD EPYC).", "rev-vdW-DF2 single point of a molecule in our DFT code, with a search for lower electronic states, 6 runs (2 to 18 atoms): 18 to 47 s each on 8 vCPUs (AMD EPYC).", "RPBE single point of a molecule in our DFT code, with a search for lower electronic states, 6 runs (2 to 18 atoms): 9 to 28 s each on 8 vCPUs (AMD EPYC).", "HSE06-D3(BJ) single point of a molecule in our DFT code, with a search for lower electronic states, 4 runs (2 to 14 atoms): 19 to 38 s each on 8 vCPUs (AMD EPYC).", "ωB97M-V single point of a molecule in our DFT code, with a search for lower electronic states, 3 runs (2 to 6 atoms): 58 to 80 s each on 8 vCPUs (AMD EPYC).", "HSE06-D3(BJ) single point of a molecule in our DFT code, with a search for lower electronic states (11 atoms): 12 s on one H100.", "ωB97M-V single point of a molecule in our DFT code, with a search for lower electronic states (11 atoms): 19 s on one H100.", "HSE06-D3(BJ) single point of a molecule in our DFT code, with a search for lower electronic states (18 atoms): 10 s on one H200.", "ωB97M-V single point of a molecule in our DFT code, with a search for lower electronic states, 2 runs (14 to 18 atoms): 18 to 20 s each on one H200.", "a run of our DFT code that needed more memory (14 atoms): 55 s on 8 vCPUs (AMD EPYC).", "r²SCAN+rVV10 single point of the bulk crystal in our DFT code, with a search for lower electronic states (3 atoms): 4 s on 16 vCPUs (AMD EPYC).", "rev-vdW-DF2 single point of the bulk crystal in our DFT code, with a search for lower electronic states (3 atoms): 3 s on 16 vCPUs (AMD EPYC).", "RPBE single point of the bulk crystal in our DFT code, with a search for lower electronic states (3 atoms): 4 s on 16 vCPUs (AMD EPYC).", "HSE06-D3(BJ) single point of the bulk crystal in our DFT code, with a search for lower electronic states (3 atoms): 32 s on 16 vCPUs (AMD EPYC).", "ωB97M-V single point of the bulk crystal in our DFT code, with a search for lower electronic states (3 atoms): 19 s on one H200."]}